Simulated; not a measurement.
{"formula": "As2Te3", "space_group": "C2/m", "property": "a dopant's or impurity's charge states, levels and formation energy", "of": {"defect": "Al on As's site", "site": ["As", "4i", 0.2951, 0, 0.8586]}, "series": ["Guests on As's site in As2Te3 (C2/m)", "Al on As's site in different crystals"], "results": {"r²SCAN+rVV10": {"method": {"name": "r²SCAN+rVV10 supercell at one k-point, searched from several starting structures in PBEsol, corrected for its size, and set against HSE06's band edges, with the energies of the states that are stable or nearly so from a larger supercell of 100 atoms at four k-points", "program": "VASP 6.6.1 for the supercells and the alignment of the band edges, and our DFT code for the host's permittivities, gap in HSE06 and competing phases, with our own scripts for the search, the relaxations and the size correction", "known_error": "As it's run here, against 16 measured levels of s and p elements on a site (12 in Si or Ge), this method was 0.09 eV off on average, or 7% of the gap (34% at worst), where guessing mid-gap is 31% off. That passed our mark. It gave no value for 2 more. For impurities of all sorts it missed our pass mark in Ge, since it lacked over a fifth of the levels and it often mistook the change from one guest to another: 29 levels were 24% of the gap off on average, and mostly too high. The tests of the method as it's run here weren't blind: the calculation, and our rules for which values count, were refined after results on those cases had been seen, though nothing was fitted to them. Formation energies were checked only for 8 interstitial 3d metals in Si, and were 0.43 eV (16%) from measured ones on average, and mostly too low.", "formation_energies": "They are VASP's, all lowered by 0.02 eV, which is our DFT code's difference from it on single points at a charge of 0, each with its own elements. That is because VASP's PAW files here are lighter."}, "values": {"host_band_gap_in_HSE06_eV": 0.76, "stable_charges": [0], "further_charges_may_be_stable": true, "transition_levels": [], "formation_energy_with_fermi_level_at_valence_band_top_eV": {"0": 0.1}, "formation_energy_with_fermi_level_in_mid_gap_eV": 0.1, "growth_for_these_energies": {"favours_the_defect": "most", "chemical_potentials_from_elements_at_0_K_eV": {"Al": -1.31, "As": 0.0}, "in_equilibrium_with": ["elemental As", "solid Al₂Te₅ from the Materials Project"]}}, "bader_charges": {"method": "Bader's partition of r²SCAN+rVV10's density in our DFT code, on VASP's structures and spins, in units of e. They are usually much smaller than formal charges.", "by_the_cell's_charge": {"0": {"guest": 1.97, "atom_that_it_replaces": 0.23, "nearest_neighbours": [{"element": "Te", "count": 6, "mean_charge": -0.42, "in_the_perfect_crystal": -0.12}]}}}, "second_code": {"method": "Our DFT code repeated the stable states in r²SCAN+rVV10 as single points on VASP's structures and spins, with its own PAW files and its own energies of the elements. It then searched each for a lower electronic state, with the spin free and the atoms held. The structures, the band edges, any change in a larger supercell and any hydrogen-like estimate are taken from the first calculation, so those aren't checked.", "formation_energy_from_the_elements_in_mid_gap": {"VASP_eV": -1.19, "dft_eV": -1.21, "difference_as_percent": -1.7}, "search_by_charge": {"0": "It found no state more than 0.05 eV lower."}}}, "HSE06": {"method": {"name": "HSE06 supercell at one k-point, with the atoms relaxed from where r²SCAN+rVV10 left them after a search in PBEsol, and also from where the other hybrid did, and corrected for its size, with r²SCAN+rVV10's changes of energy in a larger supercell of 100 atoms at four k-points", "program": "Our DFT code, after the semilocal runs in VASP 6.6.1, with our own scripts for the search, the relaxations and the size correction", "known_error": "As it's run here, against 18 measured levels of s and p elements on a site (13 in Si or Ge), this method was 0.08 eV off on average, or 9% of the gap (36% at worst), and mostly too high, where guessing mid-gap is 32% off. That passed our mark. For impurities of all sorts it missed our pass mark in Ge, since it lacked over a fifth of the levels and it often mistook the change from one guest to another: 30 levels were 24% of the gap off on average, and mostly too high. The tests of the method as it's run here weren't blind: the calculation, and our rules for which values count, were refined after results on those cases had been seen, though nothing was fitted to them."}, "values": {"host_band_gap_eV": 0.73, "stable_charges": [0], "further_charges_may_be_stable": true, "transition_levels": []}}, "DD-RSH-CAM": {"method": {"name": "DD-RSH-CAM supercell at one k-point, with the atoms relaxed from where r²SCAN+rVV10 left them after a search in PBEsol, and also from where the other hybrid did, and corrected for its size, with r²SCAN+rVV10's changes of energy in a larger supercell of 100 atoms at four k-points", "program": "Our DFT code, after the semilocal runs in VASP 6.6.1, with our own scripts for the search, the relaxations and the size correction", "known_error": "As it's run here, against 16 measured levels of s and p elements on a site (13 in Si or Ge), this method was 0.10 eV off on average, or 10% of the gap (42% at worst), and mostly too high, where guessing mid-gap is 31% off. That passed our mark. It gave no value for 2 more. For impurities of all sorts it missed our pass mark in Ge, since it lacked over a fifth of the levels and it often mistook the change from one guest to another: 30 levels were 23% of the gap off on average, and mostly too high. The tests of the method as it's run here weren't blind: the calculation, and our rules for which values count, were refined after results on those cases had been seen, though nothing was fitted to them."}, "values": {"host_band_gap_eV": 0.6, "stable_charges": [0], "further_charges_may_be_stable": true, "transition_levels": []}}}, "formation_energy_from_the_elements_in_mid_gap": {"about": "The guest comes from its element at 0 K, and any atom that it replaces returns to its own, so no compound limits their chemical potentials. The Fermi level is in the middle of HSE06's gap, and each method has its own lowest charge there. The elements have r²SCAN's structures and magnetic orders in each method, but for weak moments and moves worth under 0.05 eV, and any change that r²SCAN found in a larger supercell is added in each. Unless it's noted otherwise, the r²SCAN and rev-vdW-DF2 values are VASP's, shifted by our DFT code's difference from it on single points in r²SCAN. The HSE06 value comes from the same code and supercells as its levels, with no dispersion forces. The rev-vdW-DF2 value comes from single points in VASP on r²SCAN's structures and spins, at each charge within 0.5 eV of the lowest in r²SCAN. HSE06's and rev-vdW-DF2's formation energies haven't been checked against measurements.", "r²SCAN+rVV10": {"program": "VASP, shifted towards our DFT code", "charge": 0, "energy_eV": -1.21}, "HSE06": {"program": "our DFT code", "charge": 0, "energy_eV": -1.38, "by_charge_with_fermi_level_at_valence_band_top_eV": {"0": -1.38}}, "rev-vdW-DF2": {"program": "VASP, shifted towards our DFT code", "charge": 0, "energy_eV": -0.98}, "agreement": {"on_the_sign": "they agree", "spread_eV": 0.4, "spread_as_percent_of_the_mean_size": 34}}, "explaining_quantities": {"about": "These are for the first supercell, and the charges that came out stable, except those whose energy is only an estimate. Each functional relaxes from the last one's structure, and stops once it's predicted to gain under 8 meV more (16 in r²SCAN, after its first step), so distances may be a few hundredths of an Å off its own minimum, or still the last one's. One k-point can split bonds that should be equal, by as much as 6% for a soft centre in a narrow gap, and so a splitting of that size doesn't show a real distortion. A guest's move off its site may be false too. Orbitals are Kohn–Sham ones at the supercell's one k-point, which misses the band edges, and count from that functional's own valence-band top with no correction for the cell's charge, so they aren't transition levels. The nearest atoms needn't all be bonded.", "host_band_edges_on_r²SCAN+rVV10's_structure_with_the_mean_potentials_aligned": {"r²SCAN+rVV10": {"valence_band_top_eV": 0.0, "conduction_band_bottom_eV": 0.52}, "HSE06": {"valence_band_top_eV": -0.15, "conduction_band_bottom_eV": 0.61}}, "host_static_permittivity_in_r²SCAN_principal_values": [21.2, 119.8, 139.8], "r²SCAN+rVV10": {"moments_and_shares": "within VASP's atomic spheres", "nearest_atoms_of_the_replaced_atom_Å": {"Te": [2.83, 2.83, 2.93, 2.93, 3.0]}, "by_charge": {"0": {"nearest_atoms_Å": {"Te": [2.79, 2.8, 2.82, 2.82, 2.83]}, "guest_off_its_site_Å": 0.06, "largest_move_of_a_host_atom_Å": 0.22, "the_cell's_moment_μB": 0, "highest_filled_orbital": {"eV": -0.12, "percent_on_the_guest": 0}, "lowest_empty_orbital": {"eV": 0.6, "percent_on_the_guest": 1}}}}, "HSE06": {"moments_and_shares": "Hirshfeld's and Voronoi's, in our DFT code", "nearest_atoms_of_the_replaced_atom_Å": {"Te": [2.7, 2.82, 2.82, 2.91, 2.92, 2.99]}, "by_charge": {"0": {"nearest_atoms_Å": {"Te": [2.8, 2.8, 2.8, 2.83, 2.83]}, "guest_off_its_site_Å": 0.07, "largest_move_of_a_host_atom_Å": 0.27, "the_cell's_moment_μB": 0, "highest_filled_orbital": {"eV": -0.16, "percent_on_the_guest": 1}, "lowest_empty_orbital": {"eV": 0.88, "percent_on_the_guest": 1}}}}, "DD-RSH-CAM": {"moments_and_shares": "Hirshfeld's and Voronoi's, in our DFT code", "nearest_atoms_of_the_replaced_atom_Å": {"Te": [2.72, 2.82, 2.82, 2.93, 2.93, 2.99]}, "by_charge": {"0": {"nearest_atoms_Å": {"Te": [2.8, 2.8, 2.88, 2.88]}, "guest_off_its_site_Å": 0.14, "largest_move_of_a_host_atom_Å": 0.45, "the_cell's_moment_μB": 0, "highest_filled_orbital": {"eV": -0.17, "percent_on_the_guest": 1}, "lowest_empty_orbital": {"eV": 0.83, "percent_on_the_guest": 1}}}}}, "structure": {"host": {"relaxed_in": "r²SCAN+rVV10", "relaxed_by": "our DFT code", "cell": {"a": 14.613, "b": 4.022, "c": 9.989, "beta": 94.73}, "sites": [["As", "4i", 0.1175, 0, 0.4386], ["As", "4i", 0.2951, 0, 0.8586], ["Te", "4i", 0.1283, 0, 0.9679], ["Te", "4i", 0.2785, 0, 0.3361], ["Te", "4i", 0.4653, 0, 0.7121]], "starting_structure": "a measured one from the Crystallography Open Database"}, "defect_in_r²SCAN+rVV10": {"supercell_vectors_Å": [[-0.856, 0.0, 9.952], [7.307, -10.054, 0.024], [7.307, 10.054, 0.024]], "the_16_nearest_atoms_from_the_guest_by_charge_Å": {"0": [["Te", -2.49, 0.0, 1.14], ["Te", 0.96, -1.96, 1.75], ["Te", 0.96, 1.96, 1.75], ["Te", -0.82, 1.97, -1.84], ["Te", -0.81, -1.98, -1.84], ["Te", 2.51, 0.0, -1.32], ["As", -1.55, 2.0, 2.85], ["As", -1.55, -2.0, 2.85], ["As", 1.62, 2.07, -2.83], ["As", 1.62, -2.07, -2.83], ["As", 0.02, 4.06, 0.08], ["As", 0.02, -4.06, 0.08], ["Te", -2.51, 4.02, 1.1], ["Te", -2.51, -4.02, 1.1], ["Te", -0.77, 0.0, 4.83], ["As", -2.39, 0.0, -4.28]]}}}, "notes": {"on all the methods": ["Charges from 0 to −2 were calculated, in a supercell of 50 atoms whose images lie 10.0 Å apart. There, at one mean-value k-point, away from Γ, VASP relaxed 39 defect structures with PBEsol, and then, with r²SCAN+rVV10, the best at each charge that the defect held. A relaxation stops, often at its first step in the second functional, once it is predicted to gain under 4 meV more in the first or 8 meV in the second (16 after its first step), and that gain is counted. One that runs out of steps may have up to 50 meV left. The size correction (after Kumagai and Oba) uses a static permittivity of 21 to 140 by axis. Of the structures in PBEsol, 4 began from random distortions on the reported site, at a charge of 0. Where PBEsol left other forms near the best there, the lowest few were relaxed in r²SCAN+rVV10 too. That stage found no clearly lower state that is counted. Each of two sites of As had its own search through the charges. The numbers here are for the site As2, on which the defect costs least in r²SCAN+rVV10, to within 0.05 eV, at a charge of 0.", "No run was made at a positive charge, since the search stops where PBEsol shows no level of the defect's own for more holes, so such a state isn't ruled out.", "The levels on the other site are only for information, and are from r²SCAN+rVV10's energies in the first supercell, counted from HSE06's valence-band top. On As1 it costs 0.48 eV more in mid-gap, and has (0/−2) at 0.44 eV.", "Only the nearest neighbours are listed, so longer bonds may be left out.", "An element's sites are numbered in the order in which the structure lists them.", "Every value leaves out spin–orbit coupling, which in r²SCAN+rVV10 narrows the host's gap by 0.14 eV (26%).", "The host was relaxed with its symmetry kept. On a coarser k-mesh that both codes took, VASP's gap with the supercell's PAW files differs from our DFT code's in HSE06 by −0.042 eV (−5.5%), and in DD-RSH-CAM by −0.019 eV (−3.1%). The conduction-band bottom is set by our DFT code's gap, so depths below it from VASP's cells would change by as much against VASP's own.", "DD-RSH-CAM's share of exact exchange comes from the electronic permittivity in r²SCAN, and wasn't made self-consistent. Fitted to the screening in the random-phase approximation on r²SCAN's bands, its inverse range is 1.20 Å⁻¹.", "The search can still miss a lower structure. In 91 settled defects of a random sample, twelve further random starting structures at each charge that they held lowered the least energy at some Fermi level by over 0.1 eV in 11, in r²SCAN's first supercell. The median of those falls was 0.4 eV (17% of the gap), and the largest 1.9 eV. Counting unstable charges too, 27 of 424 states fell by over 0.1 eV. This record's values include no such further random structures.", "To scale any error here, 0.1 eV is 13% of this crystal's gap in HSE06. The tests and other runs of ours that the methods' notes cite mostly used earlier builds of the programs."], "on r²SCAN+rVV10": ["Aligned by the mean electrostatic potential, HSE06's valence-band top lies 0.15 eV below r²SCAN+rVV10's, and its conduction-band bottom 0.09 eV above r²SCAN+rVV10's, whose gap is 0.52 eV with the supercell's settings. Unless it is said below, a deep level stays put while those edges move, so its depth changes by that edge's shift.", "With r²SCAN+rVV10, VASP also relaxed the states that are stable or nearly so in a larger supercell, of 100 atoms whose images lie 14.6 Å apart, and corrected them likewise. That changed their energies by +0.08 eV at 0. In that cell they and the perfect crystal were last relaxed with four k-points in place of one, which by itself changed their energies by up to 0.01 eV. The results include those changes, while the structures are the first cell's. Any other charge takes the change of the nearest one that was repeated. Counting from the valence-band top, the first cell alone gave no level in the gap.", "The defect is neutral at every Fermi level, with no level in the gap.", "The chemical potentials rest on energies at 0 K in r²SCAN+rVV10, by our DFT code, of the elements, the host and any competing phases, each relaxed within its symmetry and searched for lower magnetic states in small cells. Those phases were picked from lists of known and predicted crystals by earlier calculations and learned potentials' estimates, so one may have been missed. Unmeasured cells that seem to be only the host with a little of the guest weren't counted."], "on HSE06": ["Our DFT code then relaxed the perfect cell and two of the defect's structures in HSE06, on the same lattice but without dispersion forces. The perfect cell's atoms moved by up to 0.03 Å, which gained 0.08 eV, and the defect's structures were given the same moves beforehand. The valence-band top and the gap of 0.73 eV are HSE06's by our DFT code for the crystal's own cell, whose atoms were relaxed likewise, but on a k-mesh and with its symmetry kept. That narrowed the gap by 0.03 eV.", "At each structure's end our DFT code searched for a lower electronic state, with the net spin free. The atoms were held in that search, so it can miss a state that is lower only once they have moved. For the states that count it found none more than 0.03 eV lower.", "At a charge of 0 the defect was also relaxed from the structure and spin that it has in DD-RSH-CAM, which gave no clearly lower state that it holds tightly.", "With r²SCAN+rVV10, VASP also relaxed the states that are stable or nearly so in a larger supercell, of 100 atoms whose images lie 14.6 Å apart, and corrected them likewise. That changed their energies by +0.08 eV at 0. In that cell they and the perfect crystal were last relaxed with four k-points in place of one, which by itself changed their energies by up to 0.01 eV. HSE06 wasn't run in that cell, and its energies at those charges are given the same changes. Any other charge takes the change of the nearest one that was repeated.", "The defect is neutral at every Fermi level, with no level found in the gap. No positive state was found to be stable in the gap. No negative state was found to be stable in the gap.", "Counting from the valence-band top, the study from r²SCAN+rVV10's energies, in HSE06's gap of 0.76 eV on r²SCAN's structure, has no level in the gap.", "The defect's own relaxation in HSE06 gained 0.03 eV at 0."], "on DD-RSH-CAM": ["Our DFT code then relaxed the perfect cell and two of the defect's structures in DD-RSH-CAM, on the same lattice but without dispersion forces. The perfect cell's atoms moved by up to 0.02 Å, which gained 0.01 eV, and the defect's structures were given the same moves beforehand. The valence-band top and the gap of 0.60 eV are DD-RSH-CAM's by our DFT code for the crystal's own cell, whose atoms were relaxed likewise, but on a k-mesh and with its symmetry kept. That hardly changed the gap. DD-RSH-CAM's share of exact exchange falls from 100% at short range to 3% at long range, which is the inverse of the crystal's electronic permittivity, and is half way between at 0.4 Å.", "At each structure's end our DFT code searched for a lower electronic state, with the net spin free. The atoms were held in that search, so it can miss a state that is lower only once they have moved. For the states that count it found none more than 0.03 eV lower.", "At a charge of 0 the defect was also relaxed from the structure and spin that it has in HSE06, which gave no clearly lower state that it holds tightly.", "With r²SCAN+rVV10, VASP also relaxed the states that are stable or nearly so in a larger supercell, of 100 atoms whose images lie 14.6 Å apart, and corrected them likewise. That changed their energies by +0.08 eV at 0. In that cell they and the perfect crystal were last relaxed with four k-points in place of one, which by itself changed their energies by up to 0.01 eV. DD-RSH-CAM wasn't run in that cell, and its energies at those charges are given the same changes. Any other charge takes the change of the nearest one that was repeated.", "The defect is neutral at every Fermi level, with no level found in the gap. No positive state was found to be stable in the gap. No negative state was found to be stable in the gap.", "Counting from the valence-band top, the study from r²SCAN+rVV10's energies, in HSE06's gap of 0.8 eV, has no level in the gap.", "The defect's own relaxation in DD-RSH-CAM gained 0.06 eV at 0."]}, "run_times": ["HSE06 single point, with a search for lower states, in our DFT code (50 atoms): 289 s on 8 vCPUs (Intel Xeon).", "HSE06 relaxation, with a search for lower states, in our DFT code, 3 runs (50 atoms): 236 to 271 s each on 8 vCPUs (AMD EPYC, Intel Xeon).", "HSE06 band edges of the host in our DFT code (10 atoms): 23 s on 16 vCPUs (AMD EPYC).", "HSE06 relaxation of the host's own cell in our DFT code (10 atoms): 131 s on 8 vCPUs (Intel Xeon).", "HSE06 band edges of the host in our DFT code (10 atoms): 117 s on 8 vCPUs (Intel Xeon).", "DD-RSH-CAM single point, with a search for lower states, in our DFT code (50 atoms): 549 s on 8 vCPUs (Intel Xeon).", "DD-RSH-CAM relaxation, with a search for lower states, in our DFT code, 4 runs (50 atoms): 195 to 880 s each on 8 vCPUs (AMD EPYC, Intel Xeon).", "DD-RSH-CAM band edges of the host in our DFT code (10 atoms): 25 s on 16 vCPUs (AMD EPYC).", "DD-RSH-CAM relaxation of the host's own cell in our DFT code (10 atoms): 118 s on 8 vCPUs (Intel Xeon).", "DD-RSH-CAM band edges of the host in our DFT code (10 atoms): 53 s on 8 vCPUs (AMD EPYC).", "HSE06 single point of a reference in our DFT code, 2 runs (1 to 2 atoms): 11 to 28 s each on 8 vCPUs (AMD EPYC).", "r²SCAN+rVV10 single point, with a search for lower states, in our DFT code, 2 runs (50 atoms): 42 to 52 s each on 8 vCPUs (AMD EPYC).", "r²SCAN+rVV10 single point of a reference in our DFT code, 2 runs (1 to 2 atoms): 4 to 8 s each on 8 vCPUs (AMD EPYC, Intel Xeon)."]}